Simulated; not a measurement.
{"formula": "C6H6F4N4O8", "space_group": "P2_1/c", "property": "orbital make-up of the electronic states", "method": {"name": "r²SCAN+rVV10, with Löwdin's projections of the states", "program": "our DFT code", "known_error": "In our tests on 61 crystals, our DFT code and VASP agreed within 0.05 eV on a centre and 1 point on a share nine times in ten, but another choice of orbitals often changes a share by 10 to 60% of itself, and typically moves a centre by 0.1 eV, or by 0.3 for an early metal's d and 0.7 for a metal's p."}, "notes": ["Our DFT code projects the states on free atoms' orbitals, made orthogonal by Löwdin's method, and our own script averages over energy, so counts and shares are approximate.", "A shell's centre is the mean energy of the middle 80% of its filled states, over all its element's atoms, and its marks are the means around their 10% and 90% points. Its count includes its share of the bonds, so a formally empty shell has one too.", "What a shell has below the lowest energy that is counted, as in the 2s bands of N, O and F, is left out, so its count can be short.", "Energies are from the valence-band top, and states are counted down to −12 eV. A shell may have gaps between its marks, so its centre is a mean and needn't be a level. Weight in a distant band can pull a mark far out, and the centre too.", "The shares of the highest filled and the lowest empty state are means over any states that are degenerate with them. Those within 0.3 eV can differ, since a flatter band nearby can outweigh that state.", "The rest of the states lies in shells that aren't named, such as most elements' outer s, or in no orbital, as between the atoms.", "The remaining notes are on the crystal's structure and ground state.", "In a crystal of molecules, the gap in r²SCAN+rVV10 was typically 35 to 45% narrower than by G₀W₀ in our tests."], "structure": {"cell": {"a": 4.875, "b": 13.029, "c": 8.93, "beta": 105.24}, "sites": [["C", "4e", 0.0045, 0.0332, 0.2132], ["C", "4e", 0.1125, 0.0212, 0.0707], ["C", "4e", 0.1739, 0.1125, 0.4539], ["H", "4e", 0.0603, 0.0412, 0.7518], ["H", "4e", 0.172, 0.5874, 0.309], ["H", "4e", 0.3953, 0.6574, 0.9857], ["O", "4e", 0.0588, 0.6107, 0.0233], ["O", "4e", 0.2418, 0.0723, 0.3306], ["O", "4e", 0.2296, 0.2021, 0.7397], ["O", "4e", 0.3439, 0.7503, 0.7602], ["N", "4e", 0.4198, 0.1544, 0.5481], ["N", "4e", 0.4323, 0.2058, 0.685], ["F", "4e", 0.2043, 0.1128, 0.029], ["F", "4e", 0.3399, 0.544, 0.6007]], "relaxed_in": "r²SCAN+rVV10", "starting_structure": "a measured one from the Crystallography Open Database"}, "values": {"filled_shells": {"C 2p": {"electrons_per_atom": 2.0, "centre_eV": -5.67, "lower_mark_eV": -9.2, "upper_mark_eV": -1.9}, "H 1s": {"electrons_per_atom": 0.6, "centre_eV": -5.82, "lower_mark_eV": -9.5, "upper_mark_eV": -1.5}, "O 2p": {"electrons_per_atom": 4.4, "centre_eV": -2.78, "lower_mark_eV": -7.4, "upper_mark_eV": -0.2}, "N 2p": {"electrons_per_atom": 2.7, "centre_eV": -5.8, "lower_mark_eV": -9.8, "upper_mark_eV": -0.7}, "F 2p": {"electrons_per_atom": 5.3, "centre_eV": -4.64, "lower_mark_eV": -8.4, "upper_mark_eV": -2.5}}, "shares_within_0.3_eV_of_the_valence_band_top_percent": {"O 2p": 95, "N 2p": 3, "C 2p": 1, "the rest": 1}, "shares_within_0.3_eV_of_the_conduction_band_bottom_percent": {"O 2p": 53, "N 2p": 37, "C 2p": 7, "H 1s": 1, "the rest": 3}, "shares_of_the_highest_filled_state_percent": {"O 2p": 95, "N 2p": 3, "C 2p": 1, "the rest": 1}, "shares_of_the_lowest_empty_state_percent": {"O 2p": 52, "N 2p": 37, "C 2p": 6, "H 1s": 1, "the rest": 3}}, "ground_state": {"method": "r²SCAN+rVV10", "program": "our DFT code", "energy_above_hull_meV_per_atom": 453, "magnetic_order": "none"}, "notes_on_the_results": {"notes": ["The remaining notes are on the crystal's structure and ground state.", "Its volume ends 7% smaller than in the measured structure from which it began. The calculation leaves out thermal and zero-point expansion."]}, "run_times": {"this_property": ["Our DFT code, r²SCAN+rVV10 single point with density of states (56 atoms, 54 k-points, 420-point k-mesh for the density of states): 3.3 min on 16 vCPUs (Intel Xeon)."]}}